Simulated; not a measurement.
{"subject": "A step of wet etching: the Si–O bond of Si(OSiH₃)(OH)₂–OSiH₃, attacked in water by HF₂⁻, with 2 further water molecules", "context": "The cluster is a free molecule that stands for one site of SiO₂, with no lattice to hold it. The etchant is met in buffered and dilute HF. Clusters and etchants are crossed systematically, so this needn't be a workable etch, and one step's rate isn't a film's etch rate.", "cluster_smiles": "O[Si:1](O)(O[SiH3])[O:2][SiH3]", "etchant_smiles": "[F-:3].F", "numbered_atoms": "1 is the centre, 2 leaves it, and 3 or an atom like it attacks. Protons on N, O, S and halogens are free to move, so the names are of the starting forms.", "total_charge": -1, "method": {"search": "A learned potential (OrbMol-v2), with a correction for the solvent that we fitted to DFT, searched at random for the complexes, intermediates and saddles, with protons passing directly or by way of the other molecules. It kept only paths on which the named etchant breaks the named bond, though a water may bind the centre too, and which leave the cluster's other bonds whole. So an attack by another of the molecules, on another bond or on a capping group may be faster. Most of that search ran on a quicker network that we taught to copy the potential, which then refined the lowest. All structures are closed shells, so no path by way of radicals, or of the solid's own electrons and holes, was searched.", "structures_and_vibrations": "B3LYP-D4 in PySCF, in a C-PCM continuum of water with SMD's radii (but at least 2 Å for metals), then converged the lowest candidates, followed each saddle downhill to both its ends by relaxations in short steps, and gave the vibrations, by differences of its forces. Its basis is def2-SVP on H to F, and def2-TZVP on heavier atoms without the main groups' f functions, with diffuse functions on N, chalcogens and halogens. Every structure, vibration and energy here is from DFT or beyond. ", "energies": "Final energies are single points by PySCF, in the def2-TZVPD basis with density fitting, in SMD's continuum of water at 25 °C, with SMD18's radii for Br and I and at least 2 Å for each metal. Elements past Kr have def2's scalar-relativistic core potentials, and there is no other relativity, no spin–orbit coupling and no counterpoise correction. The second continuum is C-PCM, with 1.2 times the van der Waals radii (1.32 Å for H, and at least 2.4 Å for metals) and no surface tensions. The values in a vacuum are on the same structures. There most ions with two or more negative charges don't bind their last electrons, which only the basis holds in. CCSD(T) is a composite estimate of its basis limit in a vacuum, with ωB97M-V's solvation energy added: Hartree–Fock in quadruple zeta, MP2's correlation extrapolated from triple and quadruple zeta (both by PySCF), and Psi4's DLPNO-CCSD(T) less its local MP2 in triple zeta, with its normal cut-offs, but for a tight one on pairs and looser ones on triples. The bases are jun-cc-pV(n+d)Z for H, B to F and Al to Cl, cc-pwCVnZ for the d block, and aug-cc-pwCVnZ less its highest diffuse shell for the heavier p block, with core potentials from Cu on. The d block's outer cores and the heavier p block's d shells are correlated, and other cores are frozen. On 14 small reactions of ours, the local approximation was 0.014 eV (0.6% of their mean size) from canonical CCSD(T) on average, and at most 0.04 eV (3%), and bound every complex a little too weakly.", "charges_and_bond_orders": "Charges, Wiberg's bond orders (both in intrinsic atomic orbitals) and frontier levels are ωB97M-V's in SMD. Atoms are numbered by their lines in that point's own structure, and angles are in degrees.", "free_energies": "A free energy adds to each method's energy the zero-point and thermal terms of a rigid rotor and harmonic oscillator, with Grimme's free-rotor entropy for soft modes, at 1 mol/L. Each state is the lowest arrangement that was found for it, with no symmetry number or entropy of conformers, so values are for one bond. Changes of conformer and of hydrogen bonds, the moves of protons away from an intermediate's centre or within the reactants' and products' complexes, and a metal's uptake of water are all taken to be fast.", "barriers_and_rates": "The barrier is the largest rise in free energy along the path, from the separate reactants, their complex, or any intermediate that is reached before that rise's top. B3LYP-D4, with estimated thermal terms, judges which minima off the path are so reached. But where such a minimum seemed deep enough to raise the barrier, and its way in lay within about 30 kJ/mol of that top, ωB97M-V at 25 °C settles it for all methods. Every method's barrier is along the path that is lowest by ωB97M-V, which needn't be its own lowest. Rates are Eyring's, with no tunnelling or recrossing. The continuum is that of pure water at 25 °C at every temperature, which is a rough stand-in for a hot or concentrated bath, and its own entropy is counted in the energy. Bringing molecules together costs a gas's entropy here, so a barrier from the separate reactants probably grows too fast with temperature, by roughly 15 kJ/mol in 100 K, and these rates give no reliable activation energy."}, "known_errors": "These calculations missed their check against measurements, in every method. On 31 measured rates of molecules in water, ωB97M-V's barriers are 13 kJ/mol (17%) off on average, which is over a hundredfold in rate. It orders 49 of 53 clearly different pairs of molecules' rates rightly, but its differences are about as far off as the measured ones are large. Against 19 etch rates of Si, Ge and their compounds, each taken as one site's barrier, it's 27 kJ/mol (30%) off, and orders only 16 of 21 clear pairs rightly, so it doesn't predict selectivities. Its 22 activation energies are 30 kJ/mol (51%) too low on average. No molecule tested an oxidation, fluoride's attack on Si, or any bond of Si or Ge but Si–O, and nothing tested HfO₂, ZrO₂, a low-k film or any III–V compound but AlN. For Si–O bonds, ωB97M-V's barriers are 13 kJ/mol (19%) too high on average for four methylsiloxanes with H₃O⁺ and OH⁻, but 30 (30%) too low against six etch rates of silica. In our own tests, three new searches in place of the one, with an earlier and less thorough way of following them up, moved 102 barriers by 4 kJ/mol (6%) on average, 13 of them by over 10, and by at most 26. Converging and vibrating the structures again in a triple-zeta basis on every atom moved 21 smaller cases' barriers by 1.2 kJ/mol (1.4%) on average, and by at most 4. The forces leave out the grid's response. Adding it, on a finer grid, moved 34 structures' free energies by 0.3 kJ/mol on average (0.4% of a typical barrier), and by at most 3.", "separate_reactants": {"about": "The zero of every level is the cluster alone at 1 mol/L, and the etchant together with its waters at 1 mol/L, each in the continuum. The etchant's waters are arranged as in a further search, for forms with fewer hydrogen bonds, whose softer vibrations lower the free energy. ", "cluster": {"centre": "Si2", "centre's_charge": 1.96, "centre's_neighbours": [{"atoms": "Si2–O6", "group": "O(Si), which leaves", "length_ang": 1.619, "bond_order": 0.73, "charge": -1.02, "hydrogen_bonds_accepted": 0}, {"atoms": "Si2–O1", "group": "OH", "length_ang": 1.633, "bond_order": 0.76, "charge": -0.91, "hydrogen_bonds_accepted": 0, "angle_from_the_leaving_atom": 105}, {"atoms": "Si2–O3", "group": "OH", "length_ang": 1.636, "bond_order": 0.75, "charge": -0.91, "hydrogen_bonds_accepted": 0, "angle_from_the_leaving_atom": 112}, {"atoms": "Si2–O4", "group": "O(Si)", "length_ang": 1.619, "bond_order": 0.72, "charge": -1.02, "hydrogen_bonds_accepted": 0, "angle_from_the_leaving_atom": 111}], "highest_filled_eV": -11.099, "lowest_empty_eV": 0.637, "imaginary_modes_counted_as_real_per_cm": ["16i"]}, "etchant_with_its_waters": {"molecules": "HF₂⁻ + 2 H₂O", "highest_filled_eV": -11.267, "imaginary_modes_counted_as_real_per_cm": ["16i", "4i"]}}, "mechanism": "associative: the centre takes a new group, and the bond breaks afterwards", "lowest_path_found": [{"point": "the reactants' complex", "molecules": "Si₃H₈O₄ + HF₂⁻ + 2 H₂O", "free_energy_at_25_C_kJ_per_mol": {"ωB97M-V": 20.9, "PBE0-D3(BJ)": 17.2, "r²SCAN-D4": 10.3, "LC-ωPBE-D3(BJ)": 26.7, "CCSD(T)": 26.5, "ωB97M-V in C-PCM": 17.9}, "energy_without_thermal_terms_by_ωB97M-V_kJ_per_mol": -55.8, "centre": "Si2", "centre's_charge": 1.93, "centre's_neighbours": [{"atoms": "Si2–O6", "group": "O(Si), which leaves", "length_ang": 1.647, "bond_order": 0.68, "charge": -1.02, "hydrogen_bonds_accepted": 1}, {"atoms": "Si2–O1", "group": "OH", "length_ang": 1.625, "bond_order": 0.78, "charge": -0.94, "hydrogen_bonds_accepted": 0, "angle_from_the_leaving_atom": 109}, {"atoms": "Si2–O3", "group": "OH", "length_ang": 1.624, "bond_order": 0.79, "charge": -0.94, "hydrogen_bonds_accepted": 0, "angle_from_the_leaving_atom": 109}, {"atoms": "Si2–O4", "group": "O(Si)", "length_ang": 1.622, "bond_order": 0.72, "charge": -1.02, "hydrogen_bonds_accepted": 0, "angle_from_the_leaving_atom": 109}], "imaginary_modes_counted_as_real_per_cm": ["4i"]}, {"point": "saddle 1", "what": "Between the two ends of its descents, Si2–F8 forms.", "unstable_mode_per_cm": "128i", "that_mode_mostly_changes": ["Si2–F8"], "free_energy_at_25_C_kJ_per_mol": {"ωB97M-V": 52.7, "PBE0-D3(BJ)": 60.8, "r²SCAN-D4": 51.7, "LC-ωPBE-D3(BJ)": 62.3, "CCSD(T)": 58.5, "ωB97M-V in C-PCM": 52.1}, "energy_without_thermal_terms_by_ωB97M-V_kJ_per_mol": -26.8, "centre": "Si2", "centre's_charge": 1.9, "centre's_neighbours": [{"atoms": "Si2–O6", "group": "O(Si), which leaves", "length_ang": 1.68, "bond_order": 0.62, "charge": -1.01, "hydrogen_bonds_accepted": 1}, {"atoms": "Si2–O1", "group": "OH", "length_ang": 1.657, "bond_order": 0.71, "charge": -0.88, "hydrogen_bonds_accepted": 1, "angle_from_the_leaving_atom": 97}, {"atoms": "Si2–O3", "group": "OH", "length_ang": 1.648, "bond_order": 0.75, "charge": -0.91, "hydrogen_bonds_accepted": 0, "angle_from_the_leaving_atom": 97}, {"atoms": "Si2–O4", "group": "O(Si)", "length_ang": 1.639, "bond_order": 0.7, "charge": -1.01, "hydrogen_bonds_accepted": 0, "angle_from_the_leaving_atom": 99}, {"atoms": "Si2–F8", "group": "F", "length_ang": 2.167, "bond_order": 0.22, "charge": -0.62, "hydrogen_bonds_accepted": 1, "angle_from_the_leaving_atom": 178}]}, {"point": "intermediate 1", "what": "an adduct", "molecules": "Si₃H₈O₄F⁻ + HF + 2 H₂O", "free_energy_at_25_C_kJ_per_mol": {"ωB97M-V": 41.2, "PBE0-D3(BJ)": 44.6, "r²SCAN-D4": 34.9, "LC-ωPBE-D3(BJ)": 48.6, "CCSD(T)": 45.4, "ωB97M-V in C-PCM": 38.1}, "energy_without_thermal_terms_by_ωB97M-V_kJ_per_mol": -45.6, "centre": "Si2", "centre's_charge": 1.9, "centre's_neighbours": [{"atoms": "Si2–O6", "group": "O(Si), which leaves", "length_ang": 1.766, "bond_order": 0.52, "charge": -1.01, "hydrogen_bonds_accepted": 1}, {"atoms": "Si2–O1", "group": "OH", "length_ang": 1.676, "bond_order": 0.71, "charge": -0.92, "hydrogen_bonds_accepted": 0, "angle_from_the_leaving_atom": 92}, {"atoms": "Si2–O3", "group": "OH", "length_ang": 1.692, "bond_order": 0.66, "charge": -0.88, "hydrogen_bonds_accepted": 1, "angle_from_the_leaving_atom": 90}, {"atoms": "Si2–O4", "group": "O(Si)", "length_ang": 1.676, "bond_order": 0.64, "charge": -1.01, "hydrogen_bonds_accepted": 0, "angle_from_the_leaving_atom": 90}, {"atoms": "Si2–F8", "group": "F", "length_ang": 1.741, "bond_order": 0.47, "charge": -0.65, "hydrogen_bonds_accepted": 0, "angle_from_the_leaving_atom": 179}]}, {"point": "saddle 2", "what": "Between the two ends of its descents, H20 moves from F9 to O6.", "unstable_mode_per_cm": "96i", "that_mode_mostly_changes": ["F9–H20", "O6–H20"], "free_energy_at_25_C_kJ_per_mol": {"ωB97M-V": 40.3, "PBE0-D3(BJ)": 45.9, "r²SCAN-D4": 32.8, "LC-ωPBE-D3(BJ)": 48.9, "CCSD(T)": 46.4, "ωB97M-V in C-PCM": 41.1}, "energy_without_thermal_terms_by_ωB97M-V_kJ_per_mol": -41.5, "note": "By ωB97M-V, with the thermal terms, it lies under a neighbouring minimum, and so is no barrier from that side.", "centre": "Si2", "centre's_charge": 1.91, "centre's_neighbours": [{"atoms": "Si2–O6", "group": "OH(Si), which leaves", "length_ang": 1.857, "bond_order": 0.43, "charge": -0.91, "hydrogen_bonds_accepted": 0}, {"atoms": "Si2–O1", "group": "OH", "length_ang": 1.678, "bond_order": 0.69, "charge": -0.89, "hydrogen_bonds_accepted": 1, "angle_from_the_leaving_atom": 88}, {"atoms": "Si2–O3", "group": "OH", "length_ang": 1.652, "bond_order": 0.75, "charge": -0.93, "hydrogen_bonds_accepted": 0, "angle_from_the_leaving_atom": 92}, {"atoms": "Si2–O4", "group": "O(Si)", "length_ang": 1.668, "bond_order": 0.64, "charge": -1.01, "hydrogen_bonds_accepted": 0, "angle_from_the_leaving_atom": 86}, {"atoms": "Si2–F8", "group": "F", "length_ang": 1.716, "bond_order": 0.49, "charge": -0.64, "hydrogen_bonds_accepted": 0, "angle_from_the_leaving_atom": 177}], "other_changing_bonds": [{"atoms": "O6–H20", "length_ang": 1.191, "bond_order": 0.43}, {"atoms": "F9–H20", "length_ang": 1.158, "bond_order": 0.39}], "other_imaginary_modes_counted_as_real_per_cm": ["5i"]}, {"point": "intermediate 2", "what": "an adduct", "molecules": "Si₃H₉O₄F + F⁻ + 2 H₂O", "free_energy_at_25_C_kJ_per_mol": {"ωB97M-V": 43.8, "PBE0-D3(BJ)": 49.1, "r²SCAN-D4": 36.6, "LC-ωPBE-D3(BJ)": 51.8, "CCSD(T)": 50.4, "ωB97M-V in C-PCM": 44.5}, "energy_without_thermal_terms_by_ωB97M-V_kJ_per_mol": -40.1, "centre": "Si2", "centre's_charge": 1.91, "centre's_neighbours": [{"atoms": "Si2–O6", "group": "OH(Si), which leaves", "length_ang": 1.896, "bond_order": 0.4, "charge": -0.88, "hydrogen_bonds_accepted": 0}, {"atoms": "Si2–O1", "group": "OH", "length_ang": 1.647, "bond_order": 0.76, "charge": -0.93, "hydrogen_bonds_accepted": 0, "angle_from_the_leaving_atom": 92}, {"atoms": "Si2–O3", "group": "OH", "length_ang": 1.674, "bond_order": 0.69, "charge": -0.89, "hydrogen_bonds_accepted": 1, "angle_from_the_leaving_atom": 87}, {"atoms": "Si2–O4", "group": "O(Si)", "length_ang": 1.663, "bond_order": 0.65, "charge": -1.01, "hydrogen_bonds_accepted": 0, "angle_from_the_leaving_atom": 84}, {"atoms": "Si2–F8", "group": "F", "length_ang": 1.705, "bond_order": 0.5, "charge": -0.64, "hydrogen_bonds_accepted": 0, "angle_from_the_leaving_atom": 176}]}, {"point": "saddle 3", "what": "Between the two ends of its descents, Si2–O6 breaks.", "unstable_mode_per_cm": "92i", "that_mode_mostly_changes": ["Si2–O6"], "free_energy_at_25_C_kJ_per_mol": {"ωB97M-V": 46.7, "PBE0-D3(BJ)": 52.6, "r²SCAN-D4": 39.5, "LC-ωPBE-D3(BJ)": 57.0, "CCSD(T)": 54.3, "ωB97M-V in C-PCM": 44.6}, "energy_without_thermal_terms_by_ωB97M-V_kJ_per_mol": -39.7, "centre": "Si2", "centre's_charge": 1.93, "centre's_neighbours": [{"atoms": "Si2–O6", "group": "OH(Si), which leaves", "length_ang": 2.184, "bond_order": 0.24, "charge": -0.88, "hydrogen_bonds_accepted": 0}, {"atoms": "Si2–O1", "group": "OH", "length_ang": 1.634, "bond_order": 0.77, "charge": -0.93, "hydrogen_bonds_accepted": 0, "angle_from_the_leaving_atom": 87}, {"atoms": "Si2–O3", "group": "OH", "length_ang": 1.633, "bond_order": 0.78, "charge": -0.93, "hydrogen_bonds_accepted": 0, "angle_from_the_leaving_atom": 87}, {"atoms": "Si2–O4", "group": "O(Si)", "length_ang": 1.65, "bond_order": 0.66, "charge": -1.02, "hydrogen_bonds_accepted": 0, "angle_from_the_leaving_atom": 79}, {"atoms": "Si2–F8", "group": "F", "length_ang": 1.666, "bond_order": 0.54, "charge": -0.63, "hydrogen_bonds_accepted": 0, "angle_from_the_leaving_atom": 175}]}, {"point": "the products' complex", "molecules": "Si₂H₅O₃F + SiH₄O + F⁻ + 2 H₂O", "free_energy_at_25_C_kJ_per_mol": {"ωB97M-V": 22.9, "PBE0-D3(BJ)": 19.2, "r²SCAN-D4": 10.1, "LC-ωPBE-D3(BJ)": 30.1, "CCSD(T)": 27.5, "ωB97M-V in C-PCM": 21.0}, "energy_without_thermal_terms_by_ωB97M-V_kJ_per_mol": -60.2, "centre": "Si2", "centre's_charge": 1.99, "centre's_neighbours": [{"atoms": "Si2–O6", "group": "OH(Si), which leaves", "length_ang": 3.875, "bond_order": 0, "charge": -0.92, "hydrogen_bonds_accepted": 1}, {"atoms": "Si2–O1", "group": "OH", "length_ang": 1.609, "bond_order": 0.82, "charge": -0.95, "hydrogen_bonds_accepted": 0}, {"atoms": "Si2–O3", "group": "OH", "length_ang": 1.617, "bond_order": 0.79, "charge": -0.95, "hydrogen_bonds_accepted": 0}, {"atoms": "Si2–O4", "group": "O(Si)", "length_ang": 1.625, "bond_order": 0.71, "charge": -1.02, "hydrogen_bonds_accepted": 0}, {"atoms": "Si2–F8", "group": "F", "length_ang": 1.614, "bond_order": 0.61, "charge": -0.59, "hydrogen_bonds_accepted": 0}]}], "barrier": {"at_25_C_kJ_per_mol": {"ωB97M-V": 52.7, "PBE0-D3(BJ)": 60.8, "r²SCAN-D4": 51.7, "LC-ωPBE-D3(BJ)": 62.3, "CCSD(T)": 58.5, "ωB97M-V in C-PCM": 52.1}, "range_over_the_methods_kJ_per_mol": 10.6, "that_range_as_percent_of_ωB97M-V's_barrier": 20, "by_ωB97M-V_it_runs": "from the separate reactants to saddle 1", "its_parts_by_ωB97M-V_kJ_per_mol": {"energy_in_a_vacuum": -103.4, "the_continuum": 76.6, "zero_point_energy": 15.5, "thermal_enthalpy": -4.6, "minus_T_times_entropy": 68.7}, "the_same_rise_by_the_structures'_B3LYP-D4_kJ_per_mol": 65.2}, "rates": [{"celsius": 25, "barrier_by_ωB97M-V_kJ_per_mol": 52.7, "log10_of_the_rate_per_second_with_1_mol_per_L_of_etchant": {"ωB97M-V": 3.6, "PBE0-D3(BJ)": 2.2, "r²SCAN-D4": 3.7, "LC-ωPBE-D3(BJ)": 1.9, "CCSD(T)": 2.5, "ωB97M-V in C-PCM": 3.7}, "log10_of_the_dilute_rate_constant_from_the_separate_reactants_by_ωB97M-V_L_per_mol_s": 3.6}, {"celsius": 80, "barrier_by_ωB97M-V_kJ_per_mol": 64.8, "log10_of_the_rate_per_second_with_1_mol_per_L_of_etchant": {"ωB97M-V": 3.3, "PBE0-D3(BJ)": 2.1, "r²SCAN-D4": 3.4, "LC-ωPBE-D3(BJ)": 1.9, "CCSD(T)": 2.4, "ωB97M-V in C-PCM": 3.4}}], "net_reaction": {"about": "That bond's reaction with the neutral reagent, between separate molecules in the continuum with no explicit water, each at 1 mol/L but for water, which is pure. Against eight measured equilibria, ωB97M-V's net reactions are 28 kJ/mol (109%) too favourable for the four in which HF replaces a borate's OH, and 6 (47%) off on average for the rest. Against the NBS tables (Wagman et al., J. Phys. Chem. Ref. Data 11, Suppl. 2, 1982), ωB97M-V in SMD hydrates a lone HF 14 kJ/mol (43%) too weakly, and a water 4 kJ/mol (16%) too strongly, which by itself makes the side with HF too high.", "smiles": "F + O[Si](O)(O[SiH3])O[SiH3] >> O[SiH3] + O[Si](O)(F)O[SiH3]", "free_energy_at_25_C_kJ_per_mol": {"ωB97M-V": -26.8, "PBE0-D3(BJ)": -24.6, "r²SCAN-D4": -29.7, "LC-ωPBE-D3(BJ)": -23.0, "CCSD(T)": -25.6, "ωB97M-V in C-PCM": -24.1}, "energy_without_thermal_terms_by_ωB97M-V_kJ_per_mol": -21.8}, "other_saddles_or_held_points": {"about": "These are the structures' own B3LYP-D4 energies, with no thermal terms, above the reactants' complex. None is on the paths above.", "list": [{"between": ["the reactants' complex", "an adduct"], "is_a_saddle": true, "energy_kJ_per_mol": 67.5, "changing_bonds_ang": ["O–H 1.41", "Si–F 2.49", "F–H 1.01"]}]}, "starts_in_the_search": 9632, "series": ["Si–OSiH₃, with OH or OSiH₃ on the centre, in which what changes is the number of OSiH₃ groups on the centre", "Si(OSiH₃)–OSiH₃, with OH or F on the centre, in which what changes is the number of F groups on the centre", "Si(OSiH₃)(OH)₂–OSiH₃ with each etchant"], "structures_ang": {"the separate cluster": ["O -2.441 0.734 0.450", "Si -0.810 0.674 0.385", "O -0.113 2.071 0.872", "O -0.294 0.429 -1.129", "Si 0.935 0.482 -2.228", "O -0.396 -0.566 1.340", "Si 0.429 -1.984 1.510", "H -2.897 1.464 0.005", "H -0.295 2.407 1.763", "H 0.892 1.777 -2.947", "H 2.237 0.339 -1.533", "H 0.745 -0.633 -3.183", "H 1.373 -1.848 2.644", "H 1.174 -2.278 0.263", "H -0.540 -3.069 1.789"], "the reactants' complex": ["O -0.051 1.138 -1.125", "Si -0.657 0.454 0.218", "O -1.683 -0.773 -0.064", "O -1.477 1.589 1.036", "Si -1.808 3.185 1.277", "O 0.585 -0.079 1.161", "Si 1.183 0.138 2.690", "F -0.170 -1.723 -3.788", "F 1.361 -0.342 -2.733", "O -0.612 -2.900 -1.302", "O 1.963 -1.977 -0.644", "H 0.500 0.597 -1.754", "H -1.330 -1.589 -0.519", "H -2.632 3.701 0.158", "H -0.545 3.957 1.359", "H -2.554 3.304 2.549", "H 2.473 -0.584 2.761", "H 1.389 1.582 2.953", "H 0.237 -0.415 3.688", "H 0.532 -1.086 -3.335", "H -0.597 -2.619 -2.240", "H 1.678 -1.410 0.096", "H 1.895 -1.387 -1.429", "H 0.320 -2.760 -1.014"], "saddle 1": ["O -1.065 -0.917 0.591", "Si 0.264 -0.188 -0.079", "O 0.426 -0.163 -1.719", "O 1.620 -0.134 0.840", "Si 2.840 -1.136 1.315", "O -0.246 1.403 0.099", "Si 0.179 2.599 1.151", "F 0.871 -2.252 -0.340", "F -0.105 -3.989 -1.610", "O -2.260 2.095 -1.702", "O -3.593 0.012 -0.301", "H -1.013 -1.884 0.601", "H 0.714 -1.006 -2.097", "H 2.341 -2.269 2.127", "H 3.729 -0.307 2.168", "H 3.628 -1.632 0.164", "H -0.760 3.723 0.930", "H 0.070 2.136 2.556", "H 1.564 3.065 0.899", "H 0.308 -3.249 -1.070", "H -2.766 -0.366 0.064", "H -1.993 1.821 -2.593", "H -1.485 1.887 -1.135", "H -3.268 0.752 -0.857"], "intermediate 1": ["O -0.119 -1.902 0.657", "Si 0.095 -0.266 0.952", "O 1.553 0.495 0.553", "O -1.094 0.632 1.719", "Si -1.448 1.014 3.275", "O -0.570 0.175 -0.624", "Si -1.728 1.287 -0.960", "F 0.769 -0.699 2.498", "F 0.354 -3.425 -2.591", "O 2.988 -0.119 -1.694", "O 0.625 -1.024 -2.702", "H -0.530 -2.079 -0.201", "H 2.197 0.447 1.276", "H -1.781 -0.190 4.077", "H -0.333 1.741 3.931", "H -2.636 1.902 3.243", "H -1.393 2.640 -0.446", "H -1.815 1.372 -2.443", "H -3.069 0.900 -0.453", "H 0.476 -2.415 -2.625", "H 3.297 0.704 -2.102", "H 2.498 0.163 -0.881", "H 0.108 -0.593 -1.967", "H 1.556 -0.759 -2.491"], "saddle 2": ["O 0.385 -0.910 1.770", "Si -0.602 -0.763 0.421", "O -1.868 0.299 0.409", "O -0.217 -1.629 -0.951", "Si -0.588 -3.104 -1.575", "O 0.581 0.518 -0.217", "Si 1.515 0.303 -1.589", "F -1.631 -2.014 0.987", "F 0.811 2.605 0.835", "O 1.377 1.288 3.187", "O -1.582 2.972 -0.337", "H 0.057 -1.568 2.401", "H -1.722 1.218 0.092", "H -2.041 -3.224 -1.848", "H -0.169 -4.196 -0.662", "H 0.157 -3.229 -2.851", "H 2.419 -0.860 -1.471", "H 2.343 1.534 -1.660", "H 0.702 0.221 -2.821", "H 0.707 1.565 0.338", "H 1.059 0.461 2.764", "H 1.240 1.943 2.474", "H -2.211 3.504 0.174", "H -0.724 3.066 0.132"], "intermediate 2": ["O -0.292 -0.602 1.827", "Si -0.749 -0.790 0.256", "O -2.053 0.060 -0.358", "O 0.191 -1.674 -0.792", "Si 0.263 -3.223 -1.344", "O 0.333 0.667 -0.292", "Si 1.574 0.520 -1.418", "F -1.718 -2.137 0.651", "F 0.161 2.794 0.749", "O -2.518 2.740 0.414", "O 1.279 1.479 2.754", "H 0.333 0.116 2.080", "H -2.889 -0.423 -0.269", "H -0.993 -3.601 -2.036", "H 0.518 -4.174 -0.235", "H 1.388 -3.282 -2.307", "H 1.065 0.110 -2.743", "H 2.645 -0.381 -0.947", "H 2.122 1.895 -1.522", "H 0.223 1.658 0.178", "H -2.477 1.807 0.115", "H -1.572 2.931 0.599", "H 0.939 2.111 2.074", "H 2.227 1.398 2.569"], "saddle 3": ["O -0.077 -0.903 1.949", "Si -0.804 -1.108 0.501", "O -2.159 -0.274 0.132", "O 0.082 -1.752 -0.733", "Si 0.321 -3.221 -1.435", "O 0.309 0.648 -0.170", "Si 1.448 0.549 -1.380", "F -1.586 -2.521 0.908", "F -0.046 2.815 0.969", "O -2.383 2.436 -0.124", "O 1.040 1.409 2.880", "H 0.393 -0.065 2.182", "H -2.144 0.699 -0.037", "H -0.938 -3.730 -2.032", "H 0.826 -4.202 -0.444", "H 1.331 -3.032 -2.502", "H 0.842 0.164 -2.673", "H 2.542 -0.382 -1.027", "H 2.019 1.915 -1.516", "H 0.174 1.556 0.290", "H -2.336 2.769 -1.033", "H -1.522 2.704 0.295", "H 0.665 2.047 2.216", "H 2.001 1.478 2.782"], "the products' complex": ["O 0.301 -0.685 2.170", "Si -0.629 -1.505 1.144", "O -2.001 -0.785 0.681", "O 0.231 -2.041 -0.126", "Si 0.177 -2.885 -1.543", "O 0.940 1.499 -0.735", "Si 2.084 0.637 -1.550", "F -1.108 -2.814 1.957", "F 0.926 1.711 1.772", "O -1.812 1.535 -0.556", "O -1.397 2.937 1.804", "H 0.556 0.286 2.016", "H -1.961 0.086 0.179", "H -0.389 -4.233 -1.296", "H 1.559 -3.006 -2.054", "H -0.668 -2.168 -2.527", "H 3.063 1.548 -2.200", "H 1.406 -0.149 -2.608", "H 2.819 -0.273 -0.637", "H 1.003 1.613 0.269", "H -1.806 2.114 0.244", "H -0.861 1.513 -0.814", "H -0.510 2.493 1.876", "H -1.922 2.571 2.532"]}, "run_times": ["search by a learned potential (OrbMol-v2) plus a model of solvation (24 atoms): 529 s on 32 vCPUs (AMD EPYC).", "convergence of saddles, with the descents to their ends, by B3LYP-D4 in C-PCM water, in PySCF, 5 runs (24 atoms): 511 to 612 s each on 8 vCPUs (AMD EPYC).", "relaxation of the lowest candidates by B3LYP-D4 in C-PCM water, in PySCF, 5 runs (24 atoms): 40 to 412 s each on 8 vCPUs (AMD EPYC, Intel Xeon).", "vibrations by B3LYP-D4 in C-PCM water, in PySCF, 8 runs (15 to 24 atoms): 145 to 1,156 s each on 16 vCPUs (AMD EPYC, Intel Xeon).", "search by a learned potential (OrbMol-v2) plus a model of solvation, 3 runs (9 to 15 atoms): 97 to 158 s each on 16 vCPUs (AMD EPYC).", "relaxation of the lowest candidates by B3LYP-D4 in C-PCM water, in PySCF, 5 runs (2 to 15 atoms): 12 to 315 s each on 4 vCPUs (AMD EPYC, Intel Xeon).", "vibrations by B3LYP-D4 in C-PCM water, in PySCF, 4 runs (2 to 11 atoms): 7 to 245 s each on 4 vCPUs (AMD EPYC).", "search by a learned potential (OrbMol-v2) plus a model of solvation, 2 runs (2 to 6 atoms): 11 to 18 s each on 4 vCPUs (AMD EPYC).", "def2-TZVPD single points in PySCF, in four functionals in SMD water, and in ωB97M-V also in C-PCM and a vacuum, 12 runs (2 to 24 atoms): 11 to 941 s each on 4 vCPUs (AMD EPYC)."]}